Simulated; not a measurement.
{"film": "amorphous In–Ga oxide (In:Ga = 1:1)", "defect": "an oxygen vacancy", "method": "Plane-wave PAW DFT in VASP 6.6.1, with the potentials In_d, Ga_d_GW, Zn, O and H, at 450 eV, in a periodic amorphous cell of about 72 metal atoms, made self-consistent at the one k-point (¼, ¼, ¼). Each run begins with a rough one in PBEsol, which in a charged cell gives a BRMIX warning, as it starts from neutral atoms. Every run is a single point at a structure that r²SCAN relaxed in our DFT code, in a cell that a learned potential had quenched. A defect's structure is a minimum from a search about one site. It needn't be the lowest there, nor its charge the stable one. The cell has one defect for about 100 O, and a uniform background cancels any charge. Its O are matched to the perfect film's by the least movement, which also names any vacant site, and a distance from the defect is from the nearest of that site and its H. r²SCAN and LAK are meta-GGAs, and HSE06 is a screened hybrid. A shift is a core electron's binding energy, as XPS sees it, less its element's mean in the perfect cell. An initial-state shift has no hole, and is that of the depth of r²SCAN's 1s level, for the metals too. A shift with the hole comes from the cost in total energy of taking an electron from one atom's O 1s, In 3d, Ga 2p or Zn 2p shell and out of the cell, while the valence electrons relax, without spin, and the atoms and the other core electrons are held. That cost less the 1s level's depth is set against its mean over eight O, or two atoms of that metal, drawn at random from the perfect cell, and the difference is added to the initial-state shift. A defect's cell is aligned with the perfect one on the levels of the half of the atoms that lie furthest from the defect. The atoms described are any hydroxyl's O, the nearest metal to any H on metal and, where electrons are trapped, the nearby metal or pair of metals whose spheres gain most s electrons in r²SCAN. Beside an H, those must also match the metals that hold the electrons in our DFT code. If that leaves no O or no metal, the most changed one is added, which is that within 4 Å whose 1s level the defect moves most, up or down. In, Ga and Zn count as bonded to O within 2.65, 2.35 and 2.5 Å, and to H within 2.45, 2.2 and 2.25, and H to O within 1.3.", "film's_making": "The film is modelled by 8 cubic, periodic and stoichiometric cells of 180 atoms, with no surface and no hydrogen of their own. A learned potential cooled each from a melt, at 10 K/ps from 1,900 to 700 K, at no pressure. r²SCAN relaxed the cells to zero pressure, though a cube keeps a shear stress of about 1 GPa, and aged them: it put a vacancy (neutral, and +2) or a proton at each O, or a hydride beside each metal atom, relaxed, undid that and relaxed again, and kept any form that was over 0.04 eV lower with no O–O or metal–metal bond. A wider search can still find lower ones. A sputtered or ALD film isn't made so, and its structure may differ.", "known_errors": "An initial-state shift can have the wrong sign beside a defect: in our first 450 or so defects, r²SCAN's hole added 0.4 to 1.0 eV at a hydroxyl, and took 0.3 to 1.0 eV from a metal with trapped electrons, 0.2 ± 0.1 from a hydride's metal and 0.1 ± 0.2 from an O beside a vacancy. Beside a charged defect that was alone, with no free carriers, the shifts would be roughly 0.2 eV higher for each positive charge and lower for each negative one, which can be 100% of them, and that isn't added. The few drawn atoms leave the zero of the shifts with a hole unsure by about 0.04 eV, or 8% of a shift of 0.5 eV. In five defects' cells, a cutoff of 600 eV or four k-points moved r²SCAN's shifts by at most 0.01 eV, or 2% of their mean size. Between gases, such shifts were within about 5% of those of PySCF with all electrons, though each metal had only two or three gases. No larger cell was tried, and no second code has repeated a film.", "lab_check": "Against hydroxyls' measured O 1s shifts in eight crystalline hydroxides and oxyhydroxides, r²SCAN's were 14% (0.16 eV) off on average, mostly too small, which passes our bar of 25%. LAK's and HSE06's were 12% off. In amorphous InGaZnO₄, ZnGa₂O₄ and ZnAl₂O₄, seven separations of O 1s from a metal's line, less the same in that metal's own oxide, were 92% (0.23 eV) off in r²SCAN, which misses that bar, though the sources themselves scatter by 0.1 to 0.3 eV. The shifts of metal–metal bonds in GaSe and InSe had the right sign and were 33% too small, but are too few for a test. No shift at a vacancy or a hydride was checked.", "series": "XPS shifts: oxygen vacancies in amorphous In–Ga oxide (In:Ga = 1:1)", "cell": {"name": "cell 2, site 102", "atoms_with_no_defect": "In36 Ga36 O108", "side_Å": 13.21, "film's_density_g/cm³": 6.02}, "charge": "0", "metals_about_the_vacant_site_in_the_perfect_film": "In3Ga", "atoms_within_4_Å_of_the_defect_or_described_below,_by_their_numbers_in_this_cell,_xyz_in_Å": "the vacant site: 0.00 0.00 0.00; Ga 38: -1.27 0.30 -1.15; In 25: 0.63 1.89 0.09; O 121: -0.18 1.40 2.00; O 110: -1.32 -1.52 -1.42; In 28: 0.20 -2.51 -0.35; O 82: -2.65 0.24 0.46; In 33: -1.61 -0.15 2.22; O 157: -0.77 -2.12 1.62; O 171: 1.65 -0.50 -2.23; O 122: 2.09 -2.04 0.30; O 151: 2.73 1.31 0.76; In 22: 2.62 -0.50 1.68; O 97: -0.63 1.08 -2.92; O 127: -1.19 3.04 -0.98; O 92: 1.61 2.55 -1.65; Ga 53: 1.29 1.29 -3.00; O 167: -2.84 1.19 -1.83; In 15: -3.12 2.40 -0.08", "about_this_form": ["In r²SCAN this form's highest filled level lies over the conduction edge or within 0.3 eV of it, so in a larger cell the band may take its electrons.", "The perfect film here is a lower form of the cell, to which the search for this defect led, though the drawn atoms are the first form's."], "atoms": [{"line": "O 1s of atom 110", "is": "the most changed O within 4 Å", "neighbours_(and_how_many_O_each_metal_has)": "Ga at 1.84 Å (4 O), In at 2.08 Å (6 O), In at 2.10 Å (5 O)", "from_the_defect_Å": 2.47, "in_the_perfect_film": "Ga at 1.82 Å (5 O), In at 2.04 Å (6 O), In at 2.13 Å (6 O)", "moved_from_there_Å": 0.25, "initial-state_shift_in_r²SCAN_eV": 0.08, "of_which_the_change_from_the_perfect_film_eV": 0.3, "shift_with_the_hole_eV": {"r²SCAN": -0.09, "LAK": -0.14, "HSE06": -0.14}}, {"line": "Ga 2p of atom 38", "is": "a metal with a share of the trapped electrons", "neighbours": "O at 1.84, 1.94, 2.04 and 2.12 Å; nearest metal In at 2.76 Å", "from_the_defect_Å": 1.73, "in_the_perfect_film": "O at 1.82, 1.88, 1.90, 2.00 and 2.08 Å; nearest metal Ga at 2.99 Å", "moved_from_there_Å": 0.23, "s_electrons_gained_in_r²SCAN": 0.1, "initial-state_shift_in_r²SCAN_eV": -0.04, "of_which_the_change_from_the_perfect_film_eV": 0.16, "shift_with_the_hole_eV": {"r²SCAN": -0.88, "LAK": -0.97, "HSE06": -1.0}}, {"line": "In 3d of atom 25", "is": "a metal with a share of the trapped electrons", "neighbours": "O at 2.10, 2.13, 2.28, 2.28 and 2.40 Å; nearest metal Ga at 2.76 Å", "from_the_defect_Å": 1.99, "in_the_perfect_film": "O at 2.09, 2.09, 2.14, 2.21, 2.23 and 2.36 Å; nearest metal Ga at 3.18 Å", "moved_from_there_Å": 0.21, "s_electrons_gained_in_r²SCAN": 0.09, "initial-state_shift_in_r²SCAN_eV": -0.13, "of_which_the_change_from_the_perfect_film_eV": 0.31, "shift_with_the_hole_eV": {"r²SCAN": -0.82, "LAK": -0.87, "HSE06": -0.96}}], "other_atoms_within_4_Å": {"columns": "the atom (and its neighbours), its distance from the defect in Å, its initial-state shift in r²SCAN, and the change in that from the perfect film, in eV", "rows": ["O 121 (In3) 2.45 -0.25 0.25", "In 28 (5 O, was 6 O) 2.54 -0.11 0.17", "O 82 (In3Ga) 2.70 0.14 0.09", "In 33 (6 O) 2.75 -0.22 -0.02", "O 157 (In3Ga) 2.78 0.75 0.26", "O 171 (InGa2) 2.82 0.10 0.10", "O 122 (In2Ga) 2.93 -0.04 0.12", "O 151 (In2Ga) 3.12 0.52 -0.03", "In 22 (4 O) 3.15 0.27 0.04", "O 97 (InGa3) 3.17 0.14 -0.07", "O 127 (In3Ga) 3.41 -0.39 -0.20", "O 92 (InGa2) 3.43 -0.51 -0.09", "Ga 53 (5 O) 3.51 -0.05 -0.01", "O 167 (In2Ga2) 3.58 -0.26 -0.09", "In 15 (7 O, was 6 O) 3.94 0.51 0.07"]}, "initial-state_shifts_in_r²SCAN_of_the_cell's_107_O": {"mean_change_from_the_perfect_film_of_the_11_within_4_Å_eV": 0.06, "greatest_eV": {"here": 0.84, "at_the_same_sites_in_the_perfect_film": 0.89}, "number_over_+0.8_eV": {"here": 3, "at_the_same_sites_in_the_perfect_film": 3}}, "mean_seconds_for_one_hole_on_16_vCPUs,_with_the_last_two_starting_from_r²SCAN's_orbitals": {"the start in PBEsol": 584, "r²SCAN": 541, "LAK": 698, "HSE06": 4185}, "run_times": ["r²SCAN ground state, with core levels and field gradients, in VASP, 2 runs (179 to 180 atoms): 602 to 715 s each on 16 vCPUs (AMD EPYC, Intel Xeon).", "single points with a core hole in r²SCAN, then LAK, then HSE06, in VASP, 3 runs (179 atoms): 5,555 to 6,269 s each on 16 vCPUs (AMD EPYC, Intel Xeon).", "LAK ground state, with core levels and field gradients, in VASP (179 atoms): 894 s on 16 vCPUs (AMD EPYC).", "HSE06 ground state, with core levels and field gradients, in VASP (179 atoms): 5,038 s on 16 vCPUs (Intel Xeon)."]}